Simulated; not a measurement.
{"formula": "ScGa2Sn", "space_group": "P4/mmm", "property": "electric field gradients and quadrupole couplings", "method": {"name": "r²SCAN", "program": "dft", "known_error": "In our tests on 74 crystals, 83 quadrupole couplings of various elements lay typically 10% from the measured ones, and within 25% four times in five, though small ones can be far off."}, "notes": ["The gradients are for atoms at rest. Vzz is the tensor's principal value of largest size. A coupling is the size of eQVzz/h, for the isotope's tabulated quadrupole moment Q (Stone, IAEA, INDC(NDS)-0833, 2021).", "Spin–orbit coupling is left out, which can move the gradients at and beside Sn. In our tests it moved some heavy elements' by next to nothing, and Bi's in Bi₂Se₃ by over half.", "The remaining notes are on the crystal's structure and ground state.", "r²SCAN puts grey tin, the reference for Sn, about 0.1 eV per atom too far below white tin, the metal (against the real difference in Mehl et al., arXiv:2010.07168). So a metal's formation energy can be about 0.1 eV too high for each Sn atom, as our fit to measured intermetallics also finds, with a wide scatter. That changes its energy above the hull only where elemental Sn is a competing phase."], "caution": "Some of these results are doubtful; see the notes after them.", "values": {"sites": {"Sc": {"Vzz_1e21_V_per_m2": -0.72, "asymmetry": 0.0, "isotope": "45Sc", "quadrupole_coupling_size_MHz": 3.85, "highest_NQR_line_MHz": 0.825}, "Ga": {"Vzz_1e21_V_per_m2": 6.1, "asymmetry": 0.2, "Vzz_axis": "at right angles to c", "isotope": "69Ga", "quadrupole_coupling_size_MHz": 25.2, "highest_NQR_line_MHz": 12.7}, "Sn": {"Vzz_1e21_V_per_m2": 14.5, "asymmetry": 0.0}}}, "structure": {"cell": {"a": 4.332, "c": 4.149}, "sites": [["Sc", "1a", 0, 0, 0], ["Ga", "2e", 0, 0.5, 0.5], ["Sn", "1c", 0.5, 0.5, 0]], "relaxed_in": "r²SCAN", "starting_structure": "a calculated one from the Alexandria database"}, "ground_state": {"method": "r²SCAN", "program": "dft", "energy_above_hull_meV_per_atom": 92, "magnetic_order": "none"}, "notes_on_the_results": {"notes": ["By Löwdin's projections, Ga's p orbital along the axis of Vzz holds 0.59 electrons, and the two across it 0.77 each on average. These counts move charge from anions to cations, so they compare only between sites with like neighbours, and to about 0.03 electron. In our tests an imbalance of under 0.2 electron followed the gradient poorly.", "At Sc and Sn, a coarser mesh of k-points may change the gradient by up to a quarter, or by 0.04 × 10²¹ V/m² where it is small."]}, "run_times": {"this_property": ["r²SCAN single point with electric field gradients (4 atoms, 12,312 k-points): 16 s on 16 vCPUs (AMD EPYC).", "r²SCAN single point with electric field gradients (4 atoms, 5,096 k-points): 20 s on 4 vCPUs (AMD EPYC).", "r²SCAN single point (4 atoms, 2,662 k-points): 17 s on 4 vCPUs (AMD EPYC).", "Together these used 6.7 vCPU-minutes."]}}